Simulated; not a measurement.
{"formula": "Al2(CN2)3", "space_group": "R-3c", "property": "point defect", "of": {"defect": "Mg on Al's site"}, "method": {"name": "DD-RSH-CAM supercell at one k-point, with the atoms held where r²SCAN left them after a search in PBEsol, and corrected for its size", "program": "VASP 6.6.1, with our DFT code for the band gap and the permittivities, and pydefect 0.10.1 for the correction", "known_error": "Four deep acceptors' levels were 0.4 to 1.2 eV deeper than measured."}, "notes": ["Charges from +1 to −1 were calculated, in a supercell of 88 atoms whose images lie 10.9 Å apart. There, at one mean-value k-point, away from Γ, VASP relaxed eight defect structures with PBEsol, and then, with r²SCAN, the best at each charge that the defect held. A relaxation stops, often at its first step in the second functional, once it is predicted to gain under 4 meV more in the first or 8 meV in the second, and that gain is counted. One that runs out of steps may have up to 50 meV left. The size correction (after Kumagai and Oba) uses a static permittivity of 5.9 to 14.1 by axis.", "Only the nearest neighbours are listed, so longer bonds may be left out.", "The remaining notes are on the crystal's structure and ground state.", "The gap in r²SCAN is typically 20 to 30% too narrow, by our tests."], "values": {"host_band_gap_eV": 5.56, "stable_charges": [0, -1], "further_charges_may_be_stable": true, "transition_levels": [{"charges": "0/-1", "above_valence_band_eV": 1.12, "below_conduction_band_eV": 4.43}]}, "structure": {"cell": {"a": 5.429, "c": 27.472}, "sites": [["Al", "12c", 0, 0, 0.1652], ["C", "18e", 0.3137, 0, 0.25], ["N", "36f", 0.001, 0.3874, 0.54]], "relaxed_in": "r²SCAN", "starting_structure": "a calculated one from the Alexandria database"}, "ground_state": {"method": "r²SCAN", "program": "our DFT code", "energy_above_hull_meV_per_atom": 70, "magnetic_order": "none"}, "notes_on_the_results": {"notes": ["VASP then ran DD-RSH-CAM on two of the defect's structures and on the perfect cell, with the atoms held. Those are the states that were stable in r²SCAN or might become so, and the hybrid hasn't tested any other charge. The valence-band top is the perfect cell's highest level, moved by r²SCAN's step from its k-point to the true top, and the gap of 5.6 eV is DD-RSH-CAM's by our DFT code. DD-RSH-CAM's share of exact exchange falls from 100% at short range to 28% at long range, which is the inverse of the crystal's electronic permittivity, and is half way between at 0.3 Å.", "As the Fermi level rises through the gap, the defect's charge goes from 0 to −1. (0/−1) lies 1.12 eV above the valence-band top and 4.43 eV below the conduction-band bottom. No positive state was found to be stable in the gap (but no starting structure put a second hole into the first one's distortion).", "Counting from the valence-band top, the study from r²SCAN's energies, in HSE06's gap of 4.2 eV, has (0/−1) at 0.99 eV. That puts (0/−1) 3.18 eV below HSE06's conduction-band bottom. That study's energy at a charge of 0 isn't plain r²SCAN's, whose self-interaction tends to spread a carrier. The trapped hole's energy is taken from its orbital, as calculated in the same structure without that carrier.", "At a charge of −1, it has 6 N at 2.12 to 2.18 Å, where Al had 6 N at 1.98 to 2.04 Å. At a charge of 0, with one unpaired electron and 58% of the atoms' spin on two N, it has 6 N at 2.10 to 2.26 Å, where Al had 6 N at 1.98 to 2.04 Å.", "With self-interaction taken out, the study in r²SCAN traps a hole 0.99 eV from the valence-band top, at a charge of 0. Methods can differ by half an eV or more on such a carrier, even on one structure."]}, "run_times": {"this_property": ["Our DFT code, r²SCAN DFPT permittivity and Born charges with their ground state (22 atoms, 49 k-points, further k-points of its own for the field's response): 12 s on 16 vCPUs (AMD EPYC).", "Our DFT code, RPA@r²SCAN dielectric matrix at one q-point with its ground state (22 atoms, 4 k-points, 975 empty bands, 150 eV screening cutoff): 33 s on 16 vCPUs (AMD EPYC).", "Our DFT code, DD-RSH-CAM single point (22 atoms, 25 k-points): 13 s on 16 vCPUs (AMD EPYC).", "Our DFT code, DD-RSH-CAM's screened stand-in single point with band energies (22 atoms, 25 k-points, bands at 2 k-points): 43 s on 16 vCPUs (AMD EPYC).", "Our DFT code, r²SCAN single point (22 atoms, 49 k-points): 4 s on 4 vCPUs (AMD EPYC 9R45).", "Our DFT code, HSE06 single point with band energies (22 atoms, 25 k-points, bands at 2 k-points): 28 s on 16 vCPUs (AMD EPYC).", "Our DFT code, r²SCAN single point with band energies (22 atoms, 108 k-points, bands at 4 k-points): 8 s on 4 vCPUs (AMD EPYC).", "Our DFT code, r²SCAN DFPT Γ-point phonons, permittivity and Born charges with their ground state (22 atoms, 49 k-points, further k-points of its own for the field's response): 25 s on 16 vCPUs (AMD EPYC).", "pydefect, finite-size charge corrections, 14 runs: 2 to 3 s each on 4 vCPUs (AMD EPYC), summing to 35 s.", "Its runs, timed or not, include those on the perfect crystal, and the semilocal search for the defect's structures."]}}